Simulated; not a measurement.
{"formula": "La3Zn2Ga4", "space_group": "C2/m", "property": "relaxed structure and formation energy", "method": {"name": "r²SCAN", "program": "dft", "known_error": "On alloys and other crystals with few anions or none in our tests, it missed measured formation enthalpies by 0.05 eV per atom and volumes by 1.5% on average. Its competing phases and elements may have used any of our builds. Put on one zero, their energies agreed within 0.13 meV per atom in nine of ten, but about one magnetic run in fifty ended in another state."}, "notes": ["A learned potential took the relaxation's first steps, and DFT finished it. No distortion of lower symmetry was looked for, except any that an order of spins or orbitals brings, so the crystal may be unstable against one.", "The hull is built from a list of measured and predicted phases of these elements, in the same method. Most of those were relaxed by a learned potential and then loosely by DFT, which in a few left the potential's cell as it was.", "The states at the Fermi level are averaged over about 0.1 eV.", "A label such as La1 counts that element's sites, in the structure's order.", "The formation energy is relative to double hcp La, hcp Zn and α-Ga.", "Our list of phases has no other structure of this formula, so none was compared."], "values": {"formation_energy_eV_per_atom": -0.662, "energy_above_hull_meV_per_atom": 29, "cohesive_energy_eV_per_atom": 3.56, "band_gap_eV": 0.0, "states_at_fermi_level_per_eV_per_atom": 0.6, "unenhanced_sommerfeld_coefficient_mJ_per_K2_per_mol_of_atoms": 1.41, "density_g_per_cm3": 6.4, "volume_Å3_per_atom": 23.82, "magnetic_order": "none", "dimensions_of_bonding": 3, "is_polar": false, "nearest_neighbours_Å": {"Zn–Ga": 2.53, "La–Ga": 3.19}, "neighbours": {"La1": "8 Ga (4 at 3.20, 2 at 3.41 and 2 at 3.45 Å) and 4 Zn at 3.34 Å", "La2": "8 Ga at 3.19 to 3.43 Å and 4 Zn (1 at 3.29, 1 at 3.31 and 2 at 3.32 Å)", "Zn": "3 Ga (2 at 2.53 and 1 at 2.55 Å) and 6 La at 3.29 to 3.34 Å", "Ga1": "2 Zn at 2.53 Å, 1 Ga at 2.54 Å and 6 La at 3.22 to 3.41 Å", "Ga2": "1 Zn at 2.55 Å, 2 Ga at 2.57 Å and 6 La at 3.19 to 3.45 Å"}, "lowest_mixture_of_other_formulas": [{"formula": "LaZnGa", "space_group": "P6_3mc", "share_of_atoms": 0.667, "formation_energy_eV_per_atom": -0.627, "structure_is_by_analogy": true}, {"formula": "LaGa2", "space_group": "P6/mmm", "share_of_atoms": 0.333, "formation_energy_eV_per_atom": -0.819, "structure_is_from": "the Materials Project"}], "energy_above_that_mixture_meV_per_atom": 29}, "structure": {"cell": {"a": 11.472, "b": 4.391, "c": 8.713, "beta": 102.39}, "sites": [["La", "2a", 0, 0, 0], ["La", "4i", 0.3351, 0, 0.3323], ["Zn", "4i", 0.3872, 0, 0.7184], ["Ga", "4i", 0.0666, 0, 0.4009], ["Ga", "4i", 0.2926, 0, 0.958]], "relaxed_in": "r²SCAN", "before_relaxation": {"source": "a calculated one from the Alexandria database", "space_group": "C2/m", "cell": {"a": 11.235, "b": 4.511, "c": 8.782, "beta": 106.21}, "sites": [["La", "2a", 0, 0, 0], ["La", "4i", 0.3375, 0, 0.3292], ["Zn", "4i", 0.379, 0, 0.7119], ["Ga", "4i", 0.0743, 0, 0.4091], ["Ga", "4i", 0.2953, 0, 0.9598]]}}, "notes_on_the_results": {"notes": ["No lower state came from starting with parallel or opposed spins."]}, "run_times": {"relaxation_and_ground_state": ["The learned potential PET-MAD, first guess at the structure, which DFT may not use (9 atoms): 11 s on 4 vCPUs (AMD EPYC).", "r²SCAN single point, 4 runs (9 atoms): from 11 s (162 k-points, light settings) to 18 s (50 k-points, spin-polarised) on 4 vCPUs (AMD EPYC), summing to 53 s.", "r²SCAN single point, 9 runs: from 8 s (9 atoms, 162 k-points, spin-polarised, light settings) to 21 s (18 atoms, 96 k-points, spin-polarised, light settings) on 16 vCPUs (AMD EPYC), summing to 1.9 min.", "r²SCAN relaxation (9 atoms, 200 k-points, 8 steps): 18 s on 16 vCPUs (AMD EPYC).", "r²SCAN single point with band energies (9 atoms, 225 k-points, bands at 324 k-points): 16 s on 16 vCPUs (AMD EPYC).", "Together these used 45 vCPU-minutes."]}}